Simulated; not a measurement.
{"formula": "CoNi2InN", "space_group": "P4/mmm", "property": "magnetic moments under pressure", "method": {"name": "r²SCAN, from cells of slightly less and more volume with the shape and atoms relaxed, at 0 K", "program": "dft", "known_error": "In our tests of r²SCAN on three strongly magnetic metals, the net moment's fall with pressure was within 12% of the measured one in two of them, but three times too small in YFe₂, and in 29 crystals whose d ln m/d ln V was 1 or more, another meta-GGA found no magnetic order in half, and typically differed by a factor of two in the rest."}, "notes": ["The remaining notes are on the crystal's structure and ground state.", "r²SCAN can give a metal moments that are too large, or that the real one lacks, and can choose the wrong order.", "r²SCAN puts the magnetic metals Cr, Fe and Co too low in energy beside many of their compounds, so this crystal's energy above the hull may be too high."], "caution": "The crystal's structure or ground state is in some doubt; see the notes after the results.", "structure": {"cell": {"a": 3.876, "c": 3.76}, "sites": [["Co", "1a", 0, 0, 0], ["Ni", "2e", 0, 0.5, 0.5], ["In", "1c", 0.5, 0.5, 0], ["N", "1b", 0, 0, 0.5]], "relaxed_in": "r²SCAN", "starting_structure": "a calculated one from the Alexandria database"}, "values": {"log_moment_slope_with_log_volume": 1.69, "hydrostatic_bulk_modulus_GPa": 197}, "ground_state": {"method": "r²SCAN", "program": "dft", "energy_above_hull_meV_per_atom": 42, "magnetic_order": "ferromagnetic", "kind_of_order_is_decided_in_this_method": false}, "notes_on_the_results": {"notes": ["With 2% less and more volume (steps of 0.02 in ln V), and the shape and atoms relaxed, in the same magnetic order, the pressure changes by +4.14 and −3.76 GPa, which is a bulk modulus of 197 GPa. Each 1% of volume changes a by 0.37% and c by 0.26%.", "The integral of the spin density's size, which is 0.33 μB per atom, changes by −3.44% when squeezed and by +3.33% when stretched, so d ln m/d ln V is 1.69. The net moment changes by −0.033 and +0.028 μB per formula unit.", "The remaining notes are on the crystal's structure and ground state.", "The magnetic order is undecided, since the lowest states are too close to rank with confidence."]}, "run_times": {"this_property": ["r²SCAN relaxation in a fixed cell, 5 runs (5 atoms, 1,458 k-points, spin-polarised, 1 step): 4 to 8 s each on 16 vCPUs, summing to 27 s."]}}